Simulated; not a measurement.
{"formula": "SI2O6", "space_group": "C2/c", "property": "quasiparticle band gap", "method": {"name": "G₀W₀ from r²SCAN, without phonons or spin–orbit coupling, but for the values that name the coupling", "program": "dft", "known_error": "In our tests on 25 oxides such as SnO₂, CaO and LaAlO₃, G₀W₀ from r²SCAN missed 12 measured band gaps by 0.4 eV on average, either way, and lay 0.3 above 13 edges of absorption."}, "notes": ["For the gap with spin–orbit coupling, each band edge is moved as the coupling moves it in r²SCAN.", "Excitons absorb light below this gap: by some tens of meV in a covalent semiconductor, by up to several tenths of an eV in an oxide, and by 1 to 4 eV where molecular ions or separate groups, such as NO₂⁻ or VO₄³⁻, hold them.", "The DFT code gives the quasiparticle levels, and our own scripts extrapolate them in plane waves and k-points and interpolate them onto a denser mesh of k-points.", "Coordinates of k are in the reciprocal axes of the conventional cell."], "structure": {"cell": {"a": 15.198, "b": 4.681, "c": 9.826, "beta": 125.14}, "sites": [["S", "4e", 0, 0.1852, 0.25], ["I", "8f", 0.1635, 0.2898, 0.7531], ["O", "8f", 0.0215, 0.3615, 0.1471], ["O", "8f", 0.0947, 0.0025, 0.3686], ["O", "8f", 0.2159, 0.4902, 0.1417]], "relaxed_in": "r²SCAN+rVV10", "starting_structure": "a calculated one from the Materials Project"}, "values": {"band_gap_eV": 3.77, "gap_type": "indirect", "valence_top_at": "near k = (0, 0.16, 0)", "conduction_bottom_at": "Γ", "least_direct_gap_eV": 3.92, "least_direct_gap_at": "Γ", "numerical_error_eV": 0.07, "quasiparticle_weight_at_valence_top": 0.76, "quasiparticle_weight_at_conduction_bottom": 0.78, "gap_between_the_same_states_in_r²SCAN_eV": 2.23, "gap_between_the_same_states_with_bare_exchange_eV": 9.7, "band_gap_with_spin_orbit_eV": 3.68, "least_direct_gap_with_spin_orbit_eV": 3.82}, "ground_state": {"method": "r²SCAN+rVV10", "program": "dft", "energy_above_hull_meV_per_atom": 0, "band_gap_eV": 2.22, "band_gap_with_spin_orbit_eV": 2.12, "magnetic_order": "none"}, "notes_on_the_results": {"notes": ["G₀W₀ starts from r²SCAN without rVV10, whose gap on this structure is 2.22 eV.", "At their nearest, the two edges' k-points lie 0.22 Å⁻¹ apart.", "On 24 k-points, with the screening and the empty bands cut off at 100 eV, G₀W₀'s gap is an unconverged 3.65 eV. Extrapolating the mesh, from 12 and 24 points, changes that by +0.01 eV. Extrapolating the basis, by runs with harder PAW files and cutoffs of up to 260 eV on a coarser mesh, and by a remainder that is fitted to higher cutoffs in small cells, changes it by +0.10 eV. An edge lies between the mesh's points, where the correction is interpolated. The numerical error is about ±0.07 eV, mostly from the basis."]}, "run_times": {"this_property": ["G₀W₀@r²SCAN quasiparticle energies with their ground state, 3 runs (18 atoms): from 18 s (4 k-points, 725 bands, 100 eV screening cutoff) to 78 s (12 k-points, 725 bands, 100 eV screening cutoff) on 4 vCPUs (Intel Xeon), summing to 2.2 min.", "G₀W₀@r²SCAN quasiparticle energies with their ground state, 2 runs (18 atoms): 54 s (24 k-points, 725 bands, 100 eV screening cutoff) and 54 s (4 k-points, 1,452 bands, 165 eV screening cutoff) on 16 vCPUs (Intel Xeon).", "G₀W₀@r²SCAN quasiparticle energies with their ground state (18 atoms, 4 k-points, 2,797 bands, 260 eV screening cutoff): 73 s on 60 vCPUs (Intel Xeon).", "r²SCAN+rVV10 single point with band energies, 2 runs (18 atoms, 40 k-points): 14 s (bands at 6 k-points) and 15 s (bands at 5 k-points) on 4 vCPUs (Intel Xeon).", "r²SCAN single point (18 atoms, 40 k-points): 10 s on 4 vCPUs (AMD EPYC).", "r²SCAN single point (18 atoms, 135 k-points): 12 s on 16 vCPUs (AMD EPYC).", "r²SCAN single point with band energies (18 atoms, 40 k-points, bands at 86 k-points): 11 s on 16 vCPUs (AMD EPYC).", "r²SCAN single point with band energies, 2 runs (18 atoms, 40 k-points): 13 s (bands at 18 k-points) and 17 s (bands at 26 k-points) on 4 vCPUs (AMD EPYC).", "r²SCAN+SOC single point with band energies (18 atoms, 40 k-points, with a search for the band edges over many further k-points): 37 s on 16 vCPUs (Intel Xeon).", "r²SCAN single point with band energies (18 atoms, 40 k-points, bands at 4 k-points): 11 s on 4 vCPUs (Intel Xeon).", "Together these used 2.2 vCPU-hours."]}}